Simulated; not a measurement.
{"formula": "Mn2VO3(PO4)", "space_group": "Cm", "property": "effective masses", "method": {"name": "r²SCAN+U without spin–orbit coupling or phonons, as the bare bands' conductivity masses, averaged over each edge's carriers at 300 K", "program": "The DFT code and BoltzTraP2 26.3.1"}, "notes": ["A carrier's mass is the harmonic mean over directions.", "The distance to the next band is the least at one k-point, among the states within 0.1 eV of the edge.", "A density-of-states mass is that of one band with both spins which would hold as many carriers.", "The moments are held in their order, which a real crystal may have lost at 300 K. Another order, even of nearly the same energy, can halve or double a heavy mass.", "These masses can depend strongly on the U, and with the same U two codes differed by a quarter in one of our tests. Real carriers in such a crystal may hop as small polarons, which are left out.", "Coordinates of k are in the reciprocal axes of the conventional cell.", "The remaining notes are on the crystal's structure and ground state.", "In our tests on oxides of divalent Mn or Ni, the gap in r²SCAN with a U was mostly too narrow, by up to 1.8 eV.", "r²SCAN+U can choose the wrong magnetic order, or give one to a crystal that really has none."], "caution": "Some of these results are doubtful; see the notes after them.", "structure": {"cell": {"a": 6.581, "b": 8.641, "c": 4.781, "beta": 102.82}, "sites": [["Mn", "4b", 0, 0.1919, 0], ["V", "2a", 0.2712, 0, 0.5934], ["P", "2a", 0.7306, 0, 0.4071], ["O", "2a", 0.1245, 0, 0.2522], ["O", "2a", 0.5298, 0, 0.5276], ["O", "2a", 0.9106, 0, 0.6767], ["O", "4b", 0.2325, 0.3537, 0.2259], ["O", "4b", 0.2649, 0.1647, 0.7868]], "relaxed_in": "r²SCAN+U (U = 1.7 eV on Mn and 1 eV on V)", "starting_structure": "a calculated one from the Materials Project"}, "values": {"electron_mass_mₑ": 4.7, "electron_masses_by_direction_mₑ": {"along b": 3.0, "at 4° from [101]": 4.3, "at 23° from [10−1]": 13}, "electron_density_of_states_mass_mₑ": 3.2, "effective_density_of_conduction_states_at_300_K_per_cm3": 1.4e+20, "conduction_bottom_at": "zone-boundary point k = (0, 0, 0.5)", "distance_to_the_next_conduction_band_of_its_spin_eV": 0.28, "distance_to_the_conduction_bottom_of_the_other_spin_eV": 0.48, "hole_mass_mₑ": 2.4, "hole_masses_by_direction_mₑ": {"at 14° from the normal to the ab plane": 1.6, "along b": 2.3, "at 14° from a": 4.5}, "hole_density_of_states_mass_mₑ": 3.1, "effective_density_of_valence_states_at_300_K_per_cm3": 1.4e+20, "valence_top_at": "zone-boundary point k = (0, 0, 0.5)", "distance_to_the_next_valence_band_of_its_spin_eV": 0.33, "distance_to_the_valence_top_of_the_other_spin_eV": 1.75}, "ground_state": {"method": "r²SCAN+U", "program": "dft", "energy_above_hull_meV_per_atom": 0, "magnetic_order": "ferromagnetic"}, "notes_on_the_results": {"on_the_method": {"known_error": "We have no test on magnets or on bands as narrow as its electrons', whose masses depend strongly on the functional and the U, and whose real carriers often hop as small polarons."}}, "run_times": {"this_property": ["r²SCAN+U single point with band energies, 6 runs (11 atoms, 288 k-points, spin-polarised): from 15 s (bands at 1 k-point) to 43 s (bands at 320 k-points) on 16 vCPUs (AMD EPYC), summing to 3.1 min.", "BoltzTraP2, band interpolation and Boltzmann transport (11 atoms, 5 bands, 643 irreducible k-points): 11 s on 4 vCPUs (AMD EPYC).", "Together these used 51 vCPU-minutes."]}}